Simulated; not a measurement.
{"formula": "Cu2MnO4", "space_group": "Fddd", "property": "relaxed structure and formation energy", "method": {"name": "r²SCAN+U (U = 1.7 eV on Mn)", "program": "dft", "known_error": "On oxides and halides with a U in our tests, it missed measured formation enthalpies by 0.03 eV per atom and volumes by 1% on average. Its competing phases and elements may have used any of our builds. Put on one zero, their energies agreed within 0.13 meV per atom in nine of ten, but about one magnetic run in fifty ended in another state."}, "notes": ["A learned potential took the relaxation's first steps, and DFT finished it. No distortion of lower symmetry was looked for, except any that an order of spins or orbitals brings, so the crystal may be unstable against one.", "The hull is built from a list of measured and predicted phases of these elements, in the same method. Most of those were relaxed by a learned potential and then loosely by DFT, which in a few left the potential's cell as it was.", "The energies of the metals with a U, and of O₂, F₂ and Cl₂, each have a shift that is fitted to measured formation enthalpies.", "The states at the Fermi level are averaged over about 0.1 eV.", "The formation energy is relative to fcc Cu, Mn's fitted energy and O₂'s fitted energy.", "Our list of phases has no other structure of this formula, so none was compared.", "r²SCAN binds monovalent Cu in oxides too weakly against divalent Cu and the metal, by about 0.1 eV for each Cu atom in our test against measurement. So it makes Cu₂O unstable against CuO and Cu, though the real one is stable.", "r²SCAN+U can choose the wrong magnetic order, or give one to a crystal that really has none."], "caution": "Some of these results are doubtful; see the notes after them.", "structure": {"origin_choice": 2, "cell": {"a": 6.223, "b": 8.951, "c": 11.272}, "sites": [["Cu", "16g", 0.125, 0.125, 0.5031], ["Mn", "8a", 0.125, 0.125, 0.125], ["O", "32h", 0.0835, 0.3312, 0.4953]], "relaxed_in": "r²SCAN+U (U = 1.7 eV on Mn)", "before_relaxation": {"source": "a calculated one from the Open Quantum Materials Database", "space_group": "Fddd", "origin_choice": 2, "cell": {"a": 6.198, "b": 8.915, "c": 10.947}, "sites": [["Cu", "16g", 0.125, 0.125, 0.5001], ["Mn", "8a", 0.125, 0.125, 0.125], ["O", "32h", 0.0796, 0.3336, 0.5015]]}}, "values": {"formation_energy_eV_per_atom": -1.104, "energy_above_hull_meV_per_atom": 165, "band_gap_eV": 0.0, "states_at_fermi_level_per_eV_per_atom": 0.23, "unenhanced_sommerfeld_coefficient_mJ_per_K2_per_mol_of_atoms": 0.55, "density_g_per_cm3": 5.21, "volume_Å3_per_atom": 11.21, "magnetic_order": "ferromagnetic", "kind_of_order_is_decided_in_this_method": false, "net_moment_μB_per_formula_unit": 5.0, "dimensions_of_bonding": 3, "is_polar": false, "nearest_neighbours_Å": {"Cu–O": 1.86, "Mn–O": 1.92}, "neighbours": {"Cu": "4 O (2 at 1.86 and 2 at 1.87 Å) and 3 Cu (2 at 2.73 and 1 at 2.75 Å) [CuO₄ square, angles 86 to 94°]", "Mn": "4 O at 1.92 Å [MnO₄, with angles of 90, 95 and 156°]", "O": "2 Cu at 1.86 and 1.87 Å and 1 Mn at 1.92 Å"}, "shortest_distances_of_other_pairs_Å": {"Cu–Mn": 3.08, "Mn–Mn": 3.92}, "lowest_mixture_of_other_formulas": [{"formula": "CuO", "space_group": "C2/c", "share_of_atoms": 0.571, "formation_energy_eV_per_atom": -0.845, "structure_is_from": "the Materials Project"}, {"formula": "MnO2", "space_group": "P4_2/mnm", "share_of_atoms": 0.429, "formation_energy_eV_per_atom": -1.836, "structure_is_from": "the Materials Project"}], "energy_above_that_mixture_meV_per_atom": 165}, "notes_on_the_results": {"notes": ["Through its 4 O, Cu shares edges with 2 Cu, and corners with 4 Mn. Through its 4 O, Mn shares corners with 8 Cu.", "The magnetic order is undecided, since the lowest states are too close to rank with confidence.", "Occupations of the d shells' natural orbitals, out of 1 for each spin, with U = 1.7 eV on Mn: Mn, majority 0.99 × 2, 0.98, 0.97, 0.56 and minority 0.24, 0.09, 0.08, 0.07, 0.06.", "The electrons with a U may settle in several states, and this is the lowest that a search found in this cell.", "Its electrons could fill whole bands, but these overlap the next by at least 0.71 eV.", "The crystal comes out as a metal with its U, which suits insulators: a U favours moments, and an order of charges or orbitals that would open a gap can be missed."]}, "run_times": {"relaxation_and_ground_state": ["The learned potential PET-OMat, first guess at the structure, which DFT may not use (14 atoms): 9 s on 4 vCPUs (AMD EPYC).", "r²SCAN+U single point, 11 runs (14 atoms, spin-polarised): from 9 s (45 k-points, light settings) to 29 s (189 k-points, light settings) on 4 vCPUs (AMD EPYC), summing to 3.4 min.", "r²SCAN+U single point, 12 runs (spin-polarised): from 14 s (28 atoms, 96 k-points, light settings) to 1.9 min (56 atoms, 180 k-points) on 16 vCPUs (AMD EPYC), summing to 6.3 min.", "r²SCAN+U search for the lowest filling of the orbitals, 2 runs (14 atoms, 3×3×3 k-mesh, spin-polarised, light settings): 69 s to 1.8 min each on 4 vCPUs (AMD EPYC).", "r²SCAN+U relaxation, 4 runs (spin-polarised): from 25 s (14 atoms, 288 k-points, 6 steps) to 4.2 min (56 atoms, 72 k-points, 16 steps) on 16 vCPUs (AMD EPYC), summing to 5.7 min.", "r²SCAN+U single point (14 atoms, 189 k-points, spin-polarised, light settings): 96 s on 4 vCPUs (AMD EPYC).", "r²SCAN+U single point (14 atoms, 576 k-points, spin-polarised): 2.7 min on 16 vCPUs (AMD EPYC).", "r²SCAN+U relaxation (14 atoms, 288 k-points, spin-polarised, 9 steps): 9.7 min on 16 vCPUs (AMD EPYC).", "r²SCAN+U single point with band energies, 6 runs (14 atoms, 720 k-points, spin-polarised): from 18 s (bands at 10 k-points) to 59 s (bands at 390 k-points) on 16 vCPUs (AMD EPYC), summing to 3.5 min.", "Together these used 8.0 vCPU-hours."]}}